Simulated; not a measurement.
{"formula": "BaNbSbO6", "space_group": "P-31c", "property": "point defect", "of": {"defect": "O vacancy"}, "method": {"name": "HSE06 supercell at one k-point, with the atoms held where r²SCAN left them after a search in PBEsol, and corrected for its size", "program": "VASP 6.6.1, with our DFT code for the band gap and the permittivities, and pydefect 0.10.1 for the correction", "known_error": "Seven anion vacancies' levels were 0.5 eV from measured ones on average."}, "notes": ["Charges from +2 to 0 were calculated, in a supercell of 72 atoms whose images lie 10.7 Å apart. There, at one mean-value k-point, away from Γ, VASP relaxed six defect structures with PBEsol, and then, with r²SCAN, the best at each charge that the defect held. A relaxation stops, often at its first step in the second functional, once it is predicted to gain under 4 meV more in the first or 8 meV in the second, and that gain is counted. One that runs out of steps may have up to 50 meV left. The size correction (after Kumagai and Oba) uses a static permittivity of 12.2 to 15.5 by axis.", "VASP then ran HSE06 on three of the defect's structures and on the perfect cell, with the atoms held. Those are the states that were stable in r²SCAN or might become so, and the hybrid hasn't tested any other charge. The valence-band top is the perfect cell's highest level, moved by r²SCAN's step from its k-point to the true top, and the gap of 4.2 eV is HSE06's by our DFT code. These values leave out spin–orbit coupling, which hardly changes the ground state's gap.", "In such a compound of Nb, HSE06's gap may be too wide as well as too narrow, and the levels' depths err with it.", "The remaining notes are on the crystal's structure and ground state.", "In a wide-gap oxide of Ti, V, Nb, Ta, Mo or W, the gap in r²SCAN is typically 0 to 15% below the measured edge of absorption, by our tests."], "caution": "Some of these results are doubtful; see the notes after them.", "values": {"host_band_gap_eV": 4.21, "stable_charges": [2, 0], "further_charges_may_be_stable": true, "transition_levels": [{"charges": "+2/0", "above_valence_band_eV": 2.54, "below_conduction_band_eV": 1.66}]}, "structure": {"cell": {"a": 5.368, "c": 11.401}, "sites": [["Ba", "2b", 0, 0, 0], ["Nb", "2c", "1/3", "2/3", 0.25], ["Sb", "2d", "2/3", "1/3", 0.25], ["O", "12i", 0.0012, 0.393, 0.6523]], "relaxed_in": "r²SCAN", "starting_structure": "a calculated one from the Alexandria database"}, "ground_state": {"method": "r²SCAN", "program": "our DFT code", "energy_above_hull_meV_per_atom": 47, "magnetic_order": "none"}, "notes_on_the_results": {"notes": ["As the Fermi level rises through the gap, the defect's charge goes from +2 to 0. (+2/0) lies 2.54 eV above the valence-band top and 1.66 eV below the conduction-band bottom. It takes more than one electron at once (negative U), and there the charge +1 lies 0.41 eV higher. No negative state was found to be stable in the gap.", "Counting from the valence-band top, the study from r²SCAN's energies, in the same gap, has (+2/0) at 2.41 eV.", "At a charge of +2, its nearest Sb (at first 1.99 Å away) moves about 0.3 Å outwards, and its nearest Nb (at first 2.00 Å away) moves about 0.4 Å outwards. At a charge of 0, its nearest Sb (at first 1.99 Å away) moves about 0.2 Å inwards, and its nearest Nb (at first 2.00 Å away) moves about 0.4 Å outwards.", "At a charge of 0, HSE06 leaves a force of 0.7 eV/Å, net of any in the perfect cell, on an atom, so that state might gain up to some tenths of an eV by relaxing.", "No run was made at a negative charge, since the search stops where PBEsol shows no level of the defect's own for more electrons, so such a state isn't ruled out."]}, "run_times": {"this_property": ["Our DFT code, r²SCAN single point (18 atoms, 48 k-points): 11 s on 4 vCPUs (AMD EPYC).", "Our DFT code, HSE06 single point (18 atoms, 32 k-points): 29 s on 16 vCPUs (AMD EPYC).", "Our DFT code, r²SCAN single point with band energies (18 atoms, 75 k-points, bands at 4 k-points): 9 s on 4 vCPUs (AMD EPYC).", "Our DFT code, r²SCAN DFPT Γ-point phonons, permittivity and Born charges with their ground state (18 atoms, 48 k-points, further k-points of its own for the field's response): 33 s on 16 vCPUs (AMD EPYC).", "pydefect, finite-size charge corrections, 8 runs: 2 to 4 s each on 4 vCPUs, summing to 23 s.", "Its runs, timed or not, include those on the perfect crystal, and the semilocal search for the defect's structures."]}}